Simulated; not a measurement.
{"formula": "VRuAs", "space_group": "Pnma", "property": "band gap", "method": {"name": "HSE06, without phonons or spin–orbit coupling", "program": "dft", "known_error": "In our tests HSE06 closed several narrow gaps, of up to 0.3 eV, and an optical one of 0.75 eV. A zero can also be false where the real crystal has a lower symmetry."}, "notes": ["The run keeps the crystal's symmetry, so it could miss a gap that needs orbitals or charges to order.", "The remaining notes are on the crystal's structure and ground state.", "r²SCAN can give a metal moments that are too large, or that the real one lacks, and can choose the wrong order.", "r²SCAN's large moments on V made several metals' volumes over 5% too large in our tests."], "structure": {"cell": {"a": 6.185, "b": 3.963, "c": 7.15}, "sites": [["V", "4c", 0.0243, 0.25, 0.1773], ["Ru", "4c", 0.1557, 0.25, 0.5543], ["As", "4c", 0.2665, 0.25, 0.8743]], "relaxed_in": "r²SCAN", "starting_structure": "a calculated one from the Open Quantum Materials Database"}, "values": {"band_gap_eV": 0.0}, "ground_state": {"method": "r²SCAN", "program": "dft", "energy_above_hull_meV_per_atom": 18, "band_gap_eV": 0.0, "magnetic_order": "antiferromagnetic"}, "notes_on_the_results": {"notes": ["The bands touch, cross or nearly do, so any gap is under 0.05 eV.", "The band edges aren't followed once the gap has closed, so how far the bands overlap or have crossed is unknown.", "The remaining notes are on the crystal's structure and ground state.", "The crystal lies 18 meV per atom above another structure of this formula, one from OQMD in space group F-43m."]}, "run_times": {"this_property": ["HSE06 single point with band energies (12 atoms, 108 k-points, bands at 8 k-points, spin-polarised): 2.0 min on 16 vCPUs (AMD EPYC).", "HSE06 single point (12 atoms, 108 k-points, spin-polarised): 83 s on 16 vCPUs (AMD EPYC).", "Together these used 54 vCPU-minutes."]}}